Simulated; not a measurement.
{"formula": "Au3Ge4", "space_group": "C2/m", "property": "Bader charges", "method": {"name": "r²SCAN, with Bader's analysis of the density", "program": "our DFT code", "known_error": "In our tests on over 100 crystals, our DFT code's and VASP's mean charges of an element differed by 0.01 e in the median, and by about 0.3 e at most, in perchlorates, where our DFT code's match a calculation with all the electrons."}, "notes": ["A Bader charge is not an oxidation state: in a salt it's usually smaller, and in an alloy it also counts how the atoms share the space.", "Our own script averages the atoms' charges, and gives any maximum of the density on a bond between two like atoms of a non-metal or metalloid to those atoms.", "Electrons between the atoms, as in an electride, count as an atom's unless the density has a maximum there.", "The values leave out spin–orbit coupling."], "structure": {"cell": {"a": 7.831, "b": 3.956, "c": 9.823, "beta": 112.77}, "sites": [["Au", "2a", 0, 0, 0], ["Au", "4i", 0.0245, 0, 0.3083], ["Ge", "4i", 0.2371, 0, 0.597], ["Ge", "4i", 0.3635, 0, 0.1172]], "relaxed_in": "r²SCAN", "starting_structure": "a calculated one from the Alexandria database"}, "values": {"mean_charges_e": {"Au": -0.57, "Ge": 0.43}, "mean_basin_volumes_Å3": {"Au": 22.9, "Ge": 17.9}}, "ground_state": {"method": "r²SCAN", "program": "our DFT code", "energy_above_hull_meV_per_atom": 133, "magnetic_order": "none"}, "run_times": {"this_property": ["Our DFT code, r²SCAN single point with Bader charges (7 atoms, 735 k-points): 18 s on 16 vCPUs (Intel Xeon)."]}}